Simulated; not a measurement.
{"formula": "PtAgIn4", "space_group": "P4/mmm", "property": "Bader charges", "method": {"name": "r²SCAN, with Bader's analysis of the density", "program": "our DFT code", "known_error": "In our tests on over 100 crystals, our DFT code's and VASP's mean charges of an element differed by 0.01 e in the median, and by about 0.3 e at most, in perchlorates, where our DFT code's match a calculation with all the electrons."}, "notes": ["A Bader charge is not an oxidation state: in a salt it's usually smaller, and in an alloy it also counts how the atoms share the space.", "Our own script averages the atoms' charges, and gives any maximum of the density on a bond between two like atoms of a non-metal or metalloid to those atoms.", "Electrons between the atoms, as in an electride, count as an atom's unless the density has a maximum there.", "The values leave out spin–orbit coupling."], "structure": {"cell": {"a": 4.592, "c": 6.5}, "sites": [["Pt", "1a", 0, 0, 0], ["Ag", "1d", 0.5, 0.5, 0.5], ["In", "4i", 0, 0.5, 0.2418]], "relaxed_in": "r²SCAN", "starting_structure": "a calculated one from the Alexandria database"}, "values": {"mean_charges_e": {"Pt": -1.31, "Ag": -0.65, "In": 0.49}, "mean_basin_volumes_Å3": {"Pt": 25.7, "Ag": 22.7, "In": 22.2}}, "ground_state": {"method": "r²SCAN", "program": "our DFT code", "energy_above_hull_meV_per_atom": 9, "magnetic_order": "none"}, "run_times": {"this_property": ["Our DFT code, r²SCAN single point with Bader charges (6 atoms, 640 k-points): 16 s on 4 vCPUs (AMD EPYC)."]}}